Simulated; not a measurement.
{"material": "amorphous SiO₂/largely crystalline HfO₂ with an oxide layer of 75% Ac and 25% Mg", "family": "dipole layers between amorphous silica and largely crystalline hafnia", "design": {"dopant": "Mg", "codopant": "Ac", "share": 75}, "added_cations_1e14_per_cm2": {"Ac": 5.44, "Mg": 1.81}, "method": "Learned potentials made this structure. NEP89 quenched the two films, and PET-MAD relaxed them, and then, with every mass set to 25 u, melted the middle of the stack at 5000 K, held it at 3200 K for 4.5 ps, cooled it to 1400 K in 9 ps and then to 100 K, and relaxed it. r²SCAN at 500 eV (PAW, Γ point, dipole correction) then relaxed it for up to 12 steps, towards 0.12 eV/Å. Atoms tagged 0 stayed where the potentials put them, and those tagged 2 moved as one body. The undoped stacks' and crystalline oxides' values were calculated beforehand in the DFT code, with the same PAW files. A threshold shift is the vacuum step of a blank, which is the same stack with a layer of HfO₂, less this stack's.", "check_against_measurements": "This method missed its check: for six elements, differences between mean shifts were 0.32 V off, where 0.25 was allowed and predicting no change gives 0.44. That supports a large change's direction, and not its size. The other quantities are unchecked. No measured shift was compared for Ac.", "limits": "There is no silicon channel, gate metal or fixed charge, and the layer was put at the interface by hand. The potentials have no explicit long-range electrostatics. PET-MAD's energies favour large dipoles more than r²SCAN's do, so it probably exaggerates differences between layers. The slab's free faces can set its gap. The melt's height is fixed by an assumed volume for each oxide, which the added thickness mostly repeats.", "note": "This is one small glass. Its step scatters from glass to glass by 0.6 to 1.2 V, depending on the layer, so only the mean of many is a prediction. A state's shares are as the DFT code divides it among the atoms, and another division would give other shares.", "zero_of_the_shifts": "The blank only adds HfO₂ to HfO₂, which should shift nothing, yet its vacuum step lies 0.26 ± 0.05 V from that of the stack with no layer, for an unknown cause. So the zero of these shifts is unsure by about that much, and those from the blank were mostly more negative than the measured ones.", "threshold_shift_of_all_cells_V": {"mean": -0.437, "standard_error": 0.076, "cells": 127, "mean_from_the_stack_with_no_layer": -0.168}, "r2SCAN": {"vacuum_step_hafnia_less_silica_eV": -0.861, "slab_gap_eV": 3.5, "highest_filled_state_shares": {"Si": 0.0, "O": 0.89, "Hf": 0.01, "Ac": 0.1, "Mg": 0.0}, "lowest_empty_state_shares": {"Si": 0.0, "O": 0.41, "Hf": 0.59, "Ac": 0.0, "Mg": 0.0}, "threshold_shift_V": -0.74, "largest_force_left_eV_per_angstrom": 0.099, "dopants": {"Ac": {"effective_coordination_number": 4.9, "oxygen_bond_angstrom": 2.483, "share_of_its_oxygens_on_Si": 0.36, "share_of_its_oxygens_on_Hf": 0.56}, "Mg": {"effective_coordination_number": 4.39, "oxygen_bond_angstrom": 2.057, "share_of_its_oxygens_on_Si": 0.6, "share_of_its_oxygens_on_Hf": 0.3}}, "Si_O_Si_bridges": 44, "oxygens_on_one_Si": 8, "O_O_bonds": 0}, "structure_from_the_learned_potentials": {"cell_angstrom": [10.5, 10.5, 29.0], "elements": "Si Si Si Si O Si O O O O O O O O Si O Si O O O O Si Si O Si O Si Si O Si O Si O O Si O O Si Si O Si O O O Si O Si O O O O O O O O Si O O O Si O O O O O O Si O O O Si O O O O Hf Hf Hf O O Hf O Hf O Hf O O Hf O O Hf Hf O O Hf Hf O O Hf Hf O O O O Hf O O Hf O Hf O O Hf O O O O O O O Hf O O O O Hf Hf O O O O O Hf Hf O O O O O O O O Hf Hf O O Ac Mg O Ac O O Ac O Ac O O O Mg O Ac Ac O", "tags": "1011010101001010100110011001000000101001000111001101111100101101010111101222222221111221111221211111112211122121212122121112112122111222121222221111111111111111111", "positions_angstrom": [[4.207, 1.138, 10.845], [0.029, 0.477, 5.998], [10.327, 4.897, 12.706], [1.378, 1.103, 9.655], [0.359, 4.674, 5.359], [9.392, 2.59, 10.804], [9.82, 3.483, 7.381], [8.784, 1.263, 11.519], [0.684, 6.24, 7.569], [4.567, 0.985, 12.39], [0.181, 1.954, 5.347], [3.672, 9.9, 7.651], [0.575, 10.188, 9.421], [10.15, 7.222, 5.37], [4.443, 3.831, 9.309], [7.643, 7.976, 5.448], [10.283, 6.209, 8.894], [6.54, 6.491, 7.246], [8.519, 3.264, 5.078], [4.79, 10.396, 9.949], [1.127, 8.307, 11.824], [5.299, 6.483, 8.258], [2.772, 0.63, 7.049], [0.114, 8.493, 15.878], [8.232, 10.216, 11.207], [7.267, 3.893, 7.301], [9.726, 9.904, 8.519], [1.938, 5.031, 10.726], [4.418, 3.445, 7.75], [9.18, 8.419, 5.875], [9.658, 9.838, 5.199], [4.358, 3.107, 6.18], [4.987, 6.878, 5.168], [2.139, 1.494, 8.277], [6.394, 7.7, 15.026], [1.559, 10.446, 6.207], [3.571, 8.526, 12.342], [0.732, 6.16, 5.939], [6.57, 6.749, 5.658], [5.203, 7.976, 8.912], [3.713, 6.039, 5.83], [9.44, 8.628, 7.494], [3.912, 6.239, 7.434], [10.186, 4.886, 14.265], [4.162, 9.222, 9.035], [2.788, 6.382, 11.069], [8.556, 4.02, 8.256], [9.779, 0.637, 7.443], [4.886, 2.543, 10.235], [10.121, 7.566, 9.786], [2.232, 6.563, 5.437], [0.345, 2.236, 10.176], [5.322, 5.236, 9.358], [9.205, 9.032, 11.846], [8.429, 3.145, 9.611], [10.127, 7.794, 11.407], [7.074, 5.351, 5.008], [8.817, 5.601, 8.579], [9.447, 3.73, 11.957], [9.993, 3.36, 5.77], [0.606, 5.203, 9.86], [2.565, 1.025, 10.754], [3.708, 4.437, 5.482], [8.468, 10.029, 9.572], [3.584, 1.677, 6.091], [1.416, 4.596, 12.212], [7.146, 3.866, 5.676], [2.964, 4.092, 9.944], [2.825, 8.622, 9.74], [6.855, 10.16, 11.969], [2.617, 8.006, 11.204], [5.812, 2.971, 5.446], [4.857, 2.91, 19.649], [0.813, 6.675, 23.94], [7.817, 6.675, 23.932], [4.316, 0.056, 22.462], [6.066, 2.72, 23.562], [7.816, 0.058, 22.464], [6.066, 4.191, 22.17], [9.568, 6.72, 21.977], [9.565, 2.72, 23.569], [5.964, 9.027, 18.199], [4.5, 7.492, 17.712], [9.698, 6.456, 18.43], [9.559, 0.767, 19.663], [6.067, 6.719, 21.977], [9.566, 4.191, 22.178], [6.093, 4.585, 19.52], [7.68, 2.922, 15.427], [4.326, 5.329, 20.41], [5.05, 10.301, 16.39], [7.816, 5.306, 22.459], [7.812, 3.868, 23.99], [0.618, 5.529, 20.367], [0.816, 5.308, 22.465], [7.832, 2.524, 17.327], [7.597, 2.81, 19.459], [9.832, 9.368, 19.088], [2.094, 2.37, 19.965], [2.72, 9.66, 19.406], [5.65, 4.371, 14.314], [9.03, 0.962, 17.737], [2.562, 1.471, 21.98], [2.565, 9.444, 22.178], [9.957, 7.569, 20.025], [1.057, 0.296, 20.342], [4.11, 9.651, 14.783], [0.814, 0.058, 22.465], [6.068, 1.468, 21.979], [6.116, 8.242, 20.081], [2.562, 6.722, 21.981], [2.722, 1.217, 18.552], [4.316, 5.307, 22.461], [5.943, 6.554, 18.841], [4.318, 6.673, 23.935], [7.887, 5.182, 20.342], [9.565, 9.442, 22.173], [4.317, 3.866, 23.988], [4.468, 10.475, 20.323], [6.067, 9.44, 22.173], [6.015, 1.318, 19.743], [7.695, 0.2, 20.351], [0.088, 2.665, 19.732], [0.815, 1.426, 23.94], [7.972, 7.961, 20.19], [9.523, 4.43, 19.408], [2.566, 2.72, 23.565], [3.454, 9.339, 17.483], [7.814, 9.117, 23.99], [0.813, 9.118, 23.99], [2.102, 7.101, 14.599], [2.873, 6.371, 17.812], [2.561, 6.137, 19.781], [2.564, 7.97, 23.566], [4.316, 9.115, 23.989], [0.816, 3.868, 23.992], [1.463, 8.02, 19.724], [7.816, 1.425, 23.939], [3.946, 7.95, 19.763], [4.315, 1.424, 23.934], [2.566, 4.193, 22.176], [9.565, 1.471, 21.983], [6.066, 7.969, 23.562], [9.565, 7.969, 23.563], [6.244, 4.199, 17.497], [9.25, 3.987, 17.538], [6.269, 2.237, 13.662], [5.218, 9.443, 12.876], [5.938, 7.646, 13.508], [0.754, 5.864, 16.127], [5.086, 7.058, 15.854], [7.632, 6.809, 15.592], [3.906, 3.302, 17.005], [4.86, 1.591, 15.53], [1.818, 9.262, 14.376], [9.86, 6.376, 12.121], [6.659, 9.28, 15.542], [2.361, 4.079, 19.024], [7.045, 4.877, 15.66], [6.162, 1.188, 17.74], [3.894, 5.88, 13.767], [8.696, 8.776, 17.065], [2.738, 4.565, 15.511]]}, "structure_after_r2SCAN": {"cell_angstrom": [10.5, 10.5, 29.0], "elements": "Si Si Si Si O Si O O O O O O O O Si O Si O O O O Si Si O Si O Si Si O Si O Si O O Si O O Si Si O Si O O O Si O Si O O O O O O O O Si O O O Si O O O O O O Si O O O Si O O O O Hf Hf Hf O O Hf O Hf O Hf O O Hf O O Hf Hf O O Hf Hf O O Hf Hf O O O O Hf O O Hf O Hf O O Hf O O O O O O O Hf O O O O Hf Hf O O O O O Hf Hf O O O O O O O O Hf Hf O O Ac Mg O Ac O O Ac O Ac O O O Mg O Ac Ac O", "tags": "1011010101001010100110011001000000101001000111001101111100101101010111101222222221111221111221211111112211122121212122121112112122111222121222221111111111111111111", "positions_angstrom": [[4.303, 1.131, 10.853], [0.029, 0.477, 5.998], [10.368, 4.874, 12.674], [1.437, 1.093, 9.676], [0.359, 4.674, 5.359], [9.484, 2.607, 10.756], [9.82, 3.483, 7.381], [8.951, 1.247, 11.467], [0.684, 6.24, 7.569], [4.739, 0.984, 12.359], [0.181, 1.954, 5.347], [3.672, 9.9, 7.651], [0.572, 10.209, 9.429], [10.15, 7.222, 5.37], [4.455, 3.815, 9.308], [7.643, 7.976, 5.448], [10.305, 6.184, 8.911], [6.54, 6.491, 7.246], [8.519, 3.264, 5.078], [4.863, 10.41, 9.903], [1.314, 8.267, 11.85], [5.299, 6.483, 8.258], [2.772, 0.63, 7.049], [0.85, 8.088, 15.738], [8.406, 10.194, 11.177], [7.267, 3.893, 7.301], [9.726, 9.904, 8.519], [1.955, 4.98, 10.707], [4.418, 3.445, 7.75], [9.18, 8.419, 5.875], [9.658, 9.838, 5.199], [4.358, 3.107, 6.18], [4.987, 6.878, 5.168], [2.139, 1.494, 8.277], [7.138, 7.574, 14.672], [1.559, 10.446, 6.207], [3.907, 8.411, 12.157], [0.732, 6.16, 5.939], [6.57, 6.749, 5.658], [5.229, 7.981, 8.891], [3.713, 6.039, 5.83], [9.44, 8.628, 7.494], [3.912, 6.239, 7.434], [10.181, 4.779, 14.237], [4.191, 9.232, 9.033], [2.837, 6.32, 10.951], [8.556, 4.02, 8.256], [9.779, 0.637, 7.443], [4.956, 2.546, 10.206], [10.226, 7.544, 9.803], [2.232, 6.563, 5.437], [0.443, 2.279, 10.156], [5.323, 5.236, 9.363], [9.39, 9.052, 11.818], [8.459, 3.112, 9.59], [10.302, 7.792, 11.429], [7.074, 5.351, 5.008], [8.817, 5.601, 8.579], [9.442, 3.751, 11.899], [9.993, 3.36, 5.77], [0.615, 5.13, 9.83], [2.648, 1.006, 10.743], [3.708, 4.437, 5.482], [8.478, 10.0, 9.548], [3.584, 1.677, 6.091], [1.42, 4.537, 12.177], [7.146, 3.866, 5.676], [2.969, 4.02, 9.928], [2.856, 8.623, 9.721], [7.038, 10.2, 11.932], [2.773, 7.932, 11.177], [5.812, 2.971, 5.446], [5.968, 2.613, 19.399], [1.947, 6.386, 23.634], [8.95, 6.385, 23.627], [5.45, -0.234, 22.156], [7.199, 2.431, 23.257], [8.949, -0.232, 22.158], [7.199, 3.902, 21.864], [10.701, 6.43, 21.671], [10.698, 2.431, 23.263], [6.938, 8.755, 17.973], [5.538, 7.196, 17.432], [10.795, 6.054, 18.149], [10.676, 0.446, 19.291], [7.2, 6.429, 21.671], [10.7, 3.902, 21.873], [7.214, 4.277, 19.203], [8.565, 2.519, 15.045], [5.444, 5.039, 20.119], [5.844, 10.123, 16.187], [8.95, 5.016, 22.154], [8.945, 3.579, 23.684], [1.718, 5.184, 20.079], [1.95, 5.018, 22.159], [8.827, 2.258, 16.941], [8.686, 2.537, 19.143], [10.964, 9.06, 18.756], [3.249, 2.037, 19.636], [3.788, 9.321, 19.179], [6.463, 4.223, 14.162], [10.059, 0.669, 17.416], [3.696, 1.182, 21.674], [3.698, 9.154, 21.873], [11.042, 7.241, 19.68], [2.185, -0.012, 20.056], [4.815, 9.506, 14.621], [1.947, -0.231, 22.16], [7.201, 1.179, 21.674], [7.161, 7.909, 19.815], [3.695, 6.433, 21.676], [3.867, 0.877, 18.242], [5.449, 5.017, 22.155], [7.013, 6.255, 18.526], [5.451, 6.383, 23.629], [9.007, 4.893, 20.047], [10.698, 9.153, 21.868], [5.45, 3.576, 23.682], [5.592, 10.16, 20.043], [7.2, 9.151, 21.867], [7.128, 1.03, 19.417], [8.833, -0.063, 20.05], [1.225, 2.329, 19.373], [1.949, 1.136, 23.634], [9.047, 7.704, 19.718], [10.612, 4.067, 19.072], [3.699, 2.43, 23.26], [4.384, 8.966, 17.266], [8.948, 8.827, 23.684], [1.946, 8.828, 23.685], [2.838, 6.894, 14.302], [3.985, 5.988, 17.529], [3.654, 5.792, 19.489], [3.698, 7.681, 23.261], [5.45, 8.826, 23.683], [1.949, 3.579, 23.687], [2.54, 7.682, 19.451], [8.949, 1.136, 23.633], [5.016, 7.623, 19.51], [5.448, 1.134, 23.628], [3.699, 3.903, 21.87], [10.698, 1.182, 21.677], [7.2, 7.679, 23.257], [10.698, 7.68, 23.257], [7.38, 3.914, 17.209], [10.346, 3.621, 17.197], [6.861, 2.012, 13.401], [5.546, 9.29, 12.764], [6.577, 7.558, 13.174], [1.518, 5.612, 15.82], [5.85, 6.901, 15.509], [8.385, 6.706, 15.212], [4.901, 3.317, 16.63], [5.635, 1.404, 15.381], [2.469, 9.092, 14.395], [9.971, 6.386, 12.141], [7.398, 9.13, 15.251], [3.464, 3.76, 18.743], [8.222, 4.653, 15.095], [7.235, 0.877, 17.43], [4.671, 5.729, 13.48], [9.401, 8.545, 16.902], [3.502, 4.328, 15.106]]}, "run_times": ["melt and quench of 2 cells with the learned potential PET-MAD, 64 runs (163 atoms): 2,132 to 4,833 s each on 4 vCPUs (AMD EPYC, Intel Xeon).", "r²SCAN relaxation, 127 runs (163 atoms): 269 to 2,180 s each on 16 vCPUs (AMD EPYC, Intel Xeon).", "HSE06 single point, 4 runs (163 atoms): 701 to 1,604 s each on 16 vCPUs (AMD EPYC, Intel Xeon)."]}